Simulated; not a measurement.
{"formula": "Na3LiSn2O6", "space_group": "C2/m", "property": "Mössbauer parameters", "of": {"nucleus": "119Sn"}, "method": {"name": "r²SCAN", "program": "dft", "known_error": "In our tests its isomer shifts missed 27 measured ones by 0.12 mm/s on average, and its splittings were typically a quarter off, and too large for tin(II)."}, "notes": ["The parameters are for atoms at rest. Velocities are for the γ ray of 23.87 keV. The splitting has the sign of eQVzz, for the excited level's tabulated quadrupole moment Q of −132 mb (Stone, IAEA, INDC(NDS)-0833, 2021).", "The isomer shift is against CaSnO₃ or SnO₂, from the density at the nucleus by a straight line that is fitted to the measured shifts of 27 sites. How well it ranks similar crystals hasn't been tested.", "Spin–orbit coupling is left out, which can move the gradients at and beside Sn. In our tests it moved some heavy elements' by next to nothing, and Bi's in Bi₂Se₃ by over half.", "The remaining notes are on the crystal's structure and ground state.", "The gap in r²SCAN is typically 20 to 30% too narrow, by our tests."], "values": {"sites": {"Sn": {"isomer_shift_mm_per_s": 0.24, "quadrupole_splitting_mm_per_s": -0.31, "Vzz_1e21_V_per_m2": 3.66, "asymmetry": 0.17, "Vzz_axis": "at 56° to its shortest bond (to O)"}}}, "structure": {"cell": {"a": 5.428, "b": 9.397, "c": 5.691, "beta": 108.52}, "sites": [["Na", "2a", 0, 0, 0], ["Na", "4g", 0, 0.3427, 0], ["Li", "2d", 0, 0.5, 0.5], ["Sn", "4h", 0, 0.1673, 0.5], ["O", "4i", 0.2165, 0, 0.7092], ["O", "8j", 0.2477, 0.323, 0.7105]], "relaxed_in": "r²SCAN", "starting_structure": "a calculated one, made by putting other elements into a structure from the Materials Project or the Crystallography Open Database and relaxing it with the learned potential PET-OMat"}, "ground_state": {"method": "r²SCAN", "program": "dft", "energy_above_hull_meV_per_atom": 0, "magnetic_order": "none"}, "notes_on_the_results": {"notes": ["By Löwdin's projections, Sn's valence shell holds 0.85 s and 1.55 p electrons, of which the p orbital along the axis of Vzz holds 0.52 electrons, and the two across it 0.51 each on average. These counts move charge from anions to cations, so they compare only between sites with like neighbours, and to about 0.03 electron. In our tests an imbalance of under 0.2 electron followed the gradient poorly. In a few test crystals an s electron was worth about +3.6 mm/s of shift, and a p electron −0.4."]}, "run_times": {"this_property": ["r²SCAN single point with electric field gradients (12 atoms, 256 k-points): 15 s on 4 vCPUs (Intel Xeon).", "r²SCAN single point (12 atoms, 256 k-points): 20 s on 4 vCPUs (Intel Xeon).", "Together these used 2.3 vCPU-minutes."]}}